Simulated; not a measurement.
{"material": "amorphous SiO₂/largely crystalline HfO₂ with an oxide layer of 75% Ta and 25% Nb", "family": "dipole layers between amorphous silica and largely crystalline hafnia", "design": {"dopant": "Ta", "codopant": "Nb", "share": 25}, "added_cations_1e14_per_cm2": {"Nb": 1.81, "Ta": 5.44}, "method": "Learned potentials made this structure. NEP89 quenched the two films, and PET-MAD relaxed them, and then, with every mass set to 25 u, melted the middle of the stack at 5000 K, held it at 3200 K for 4.5 ps, cooled it to 1400 K in 9 ps and then to 100 K, and relaxed it. r²SCAN at 500 eV (PAW, Γ point, dipole correction) then relaxed it for up to 12 steps, towards 0.12 eV/Å. Atoms tagged 0 stayed where the potentials put them, and those tagged 2 moved as one body. The undoped stacks' and crystalline oxides' values were calculated beforehand in the DFT code, with the same PAW files. A threshold shift is the vacuum step of a blank, which is the same stack with a layer of HfO₂, less this stack's.", "check_against_measurements": "This method missed its check: for six elements, differences between mean shifts were 0.32 V off, where 0.25 was allowed and predicting no change gives 0.44. That supports a large change's direction, and not its size. The other quantities are unchecked. No measured shift was compared for Nb.", "limits": "There is no silicon channel, gate metal or fixed charge, and the layer was put at the interface by hand. The potentials have no explicit long-range electrostatics. PET-MAD's energies favour large dipoles more than r²SCAN's do, so it probably exaggerates differences between layers. The slab's free faces can set its gap. The melt's height is fixed by an assumed volume for each oxide, which the added thickness mostly repeats.", "note": "This is one small glass. Its step scatters from glass to glass by 0.6 to 1.2 V, depending on the layer, so only the mean of many is a prediction. A state's shares are as the DFT code divides it among the atoms, and another division would give other shares.", "zero_of_the_shifts": "The blank only adds HfO₂ to HfO₂, which should shift nothing, yet its vacuum step lies 0.26 ± 0.05 V from that of the stack with no layer, for an unknown cause. So the zero of these shifts is unsure by about that much, and those from the blank were mostly more negative than the measured ones. This layer's mean shift is negative from the blank and positive from the stack with no layer, so the calculation doesn't show which way it moves a threshold.", "threshold_shift_of_all_cells_V": {"mean": -0.196, "standard_error": 0.076, "cells": 127, "mean_from_the_stack_with_no_layer": 0.067}, "r2SCAN": {"vacuum_step_hafnia_less_silica_eV": -0.597, "slab_gap_eV": 2.419, "highest_filled_state_shares": {"O": 0.95, "Si": 0.0, "Hf": 0.05, "Ta": 0.0, "Nb": 0.0}, "lowest_empty_state_shares": {"O": 0.33, "Si": 0.01, "Hf": 0.01, "Ta": 0.05, "Nb": 0.6}, "threshold_shift_V": -1.261, "largest_force_left_eV_per_angstrom": 0.436, "dopants": {"Nb": {"effective_coordination_number": 4.7, "oxygen_bond_angstrom": 1.91, "share_of_its_oxygens_on_Si": 0.4, "share_of_its_oxygens_on_Hf": 0.4}, "Ta": {"effective_coordination_number": 4.91, "oxygen_bond_angstrom": 1.937, "share_of_its_oxygens_on_Si": 0.12, "share_of_its_oxygens_on_Hf": 0.65}}, "Si_O_Si_bridges": 44, "oxygens_on_one_Si": 8, "O_O_bonds": 0}, "structure_from_the_learned_potentials": {"cell_angstrom": [10.5, 10.5, 30.0], "elements": "O O Si O Si O O O O O Si Si O O O O O O O Si O O Si O O O O O Si O O O O Si O Si O Si O O Si O O O Si O O O Si O Si Si Si Si Si O O O O O O O O O Si Si Si Si O Si O Si Hf O O O Hf Hf O O O O O O Hf Hf O O O O O O O O O O O O O O O Hf Hf O O Hf Hf O O Hf Hf O O O Hf O O Hf Hf Hf O Hf O O O O O Hf O O Hf Hf O Hf O O O O Hf Hf O O Hf Hf Ta O Nb O Ta O O O O Ta O Ta Ta O O Nb O O O O O O O O O Ta O O", "tags": "0001001101111000001110110011010100000101011001001011111111001111100000001122122121212221211112212222221121111222212211221121211222112111121211121111111111111111111111111111", "positions_angstrom": [[3.497, 2.172, 6.391], [4.709, 10.22, 8.718], [0.591, 2.062, 8.753], [7.437, 2.566, 9.431], [2.102, 1.363, 6.401], [1.678, 7.81, 5.294], [0.731, 2.383, 10.385], [10.188, 0.035, 15.752], [9.574, 1.588, 8.41], [8.554, 0.548, 10.674], [6.07, 3.379, 9.278], [0.476, 6.26, 11.81], [5.53, 3.745, 10.73], [1.025, 2.388, 5.736], [9.637, 4.157, 6.484], [4.038, 8.484, 5.946], [7.383, 0.137, 8.36], [5.687, 0.768, 6.551], [0.077, 6.11, 10.241], [4.199, 4.353, 11.393], [9.585, 6.535, 12.616], [10.448, 8.305, 9.026], [4.406, 9.88, 10.359], [9.447, 2.486, 15.219], [1.365, 6.654, 7.674], [8.922, 6.267, 8.105], [8.272, 7.295, 10.42], [2.366, 7.696, 9.885], [2.509, 8.99, 6.052], [8.54, 8.952, 12.353], [2.26, 10.498, 5.526], [2.886, 9.897, 11.058], [4.19, 7.248, 8.322], [8.236, 1.189, 9.228], [9.948, 6.637, 5.759], [6.011, 10.142, 7.693], [7.526, 5.428, 6.064], [3.908, 7.179, 9.895], [5.747, 3.474, 6.466], [4.045, 0.431, 13.779], [4.978, 2.168, 7.006], [9.632, 4.958, 16.148], [2.984, 3.308, 11.237], [4.911, 2.234, 8.649], [9.001, 5.64, 6.613], [6.955, 6.919, 12.855], [5.216, 6.1, 6.426], [1.629, 1.094, 7.95], [1.414, 3.202, 11.664], [0.963, 3.523, 8.113], [2.83, 10.25, 14.589], [9.503, 7.0, 9.406], [5.452, 0.324, 12.989], [1.642, 9.219, 11.917], [8.258, 7.365, 12.07], [3.941, 5.768, 10.637], [4.513, 4.522, 12.96], [1.659, 9.949, 13.435], [6.573, 4.87, 8.519], [2.074, 9.091, 7.604], [6.065, 9.431, 13.478], [5.275, 0.337, 11.36], [0.297, 9.84, 11.275], [4.834, 8.313, 10.585], [9.322, 10.232, 11.816], [6.244, 4.941, 6.912], [4.938, 7.596, 6.954], [1.471, 7.997, 8.599], [6.199, 8.6, 7.226], [1.042, 6.544, 6.075], [1.518, 5.007, 5.791], [0.704, 3.779, 6.511], [0.509, 8.121, 18.914], [4.637, 10.497, 21.072], [6.351, 6.56, 22.891], [9.851, 4.037, 22.702], [2.695, 3.335, 20.675], [8.101, 5.444, 23.184], [8.097, 9.324, 24.637], [9.178, 1.644, 18.016], [6.351, 4.035, 22.7], [7.07, 9.981, 18.353], [2.85, 6.559, 22.893], [9.867, 9.848, 18.849], [4.6, 5.445, 23.183], [1.099, 0.197, 23.169], [8.104, 6.885, 24.704], [9.527, 4.302, 18.653], [9.85, 1.316, 22.883], [0.607, 2.648, 20.402], [7.952, 5.028, 21.054], [8.146, 0.059, 21.036], [4.696, 2.991, 20.999], [4.598, 9.324, 24.641], [4.6, 6.884, 24.706], [1.338, 5.085, 20.948], [6.348, 9.288, 22.688], [4.599, 4.071, 24.652], [9.851, 6.562, 22.882], [4.598, 1.629, 24.698], [9.851, 9.291, 22.686], [6.351, 8.034, 24.274], [6.105, 1.171, 17.609], [4.433, 5.735, 21.086], [2.85, 9.285, 22.687], [3.708, 8.488, 17.392], [9.76, 0.97, 20.18], [2.088, 7.254, 17.991], [2.134, 9.865, 18.337], [1.099, 5.445, 23.182], [9.851, 8.032, 24.268], [1.101, 4.071, 24.654], [1.1, 1.628, 24.7], [0.947, 0.114, 21.021], [2.85, 8.034, 24.274], [2.849, 1.312, 22.882], [4.831, 6.897, 14.285], [6.427, 9.811, 20.368], [9.85, 2.778, 24.281], [6.35, 2.777, 24.28], [7.376, 0.556, 15.997], [8.781, 9.845, 17.044], [8.099, 4.07, 24.656], [2.814, 1.518, 19.634], [2.848, 4.035, 22.698], [4.487, 6.394, 18.027], [3.176, 4.478, 19.029], [4.598, 0.196, 23.168], [1.095, 6.884, 24.704], [6.35, 1.312, 22.885], [9.968, 4.275, 20.61], [2.722, 1.271, 17.672], [8.1, 1.629, 24.702], [2.795, 9.895, 20.429], [4.408, 0.1, 17.377], [6.35, 1.651, 19.556], [1.817, 8.013, 20.473], [1.099, 9.323, 24.64], [3.233, 6.611, 19.851], [8.1, 0.198, 23.168], [8.462, 2.636, 20.704], [7.079, 3.905, 14.069], [7.779, 6.437, 19.655], [2.85, 2.778, 24.278], [9.912, 3.204, 17.213], [9.503, 0.678, 13.149], [0.288, 1.198, 14.425], [1.116, 2.36, 13.034], [8.676, 6.562, 16.304], [4.13, 8.505, 19.464], [7.554, 6.32, 17.704], [1.43, 7.593, 12.184], [9.803, 7.891, 17.173], [6.52, 3.242, 20.676], [7.115, 6.173, 15.227], [5.606, 5.193, 14.348], [7.488, 2.288, 14.92], [4.804, 4.651, 15.946], [3.001, 9.012, 15.548], [6.317, 8.068, 14.72], [2.112, 0.995, 15.405], [8.131, 8.401, 15.518], [6.263, 4.399, 19.117], [1.172, 2.715, 17.279], [9.701, 6.806, 19.761], [4.355, 2.602, 17.604], [6.824, 7.917, 20.302], [5.502, 8.423, 16.302], [6.448, 1.466, 13.528], [4.756, 4.521, 17.886], [6.81, 2.895, 16.544], [1.053, 4.765, 12.098]]}, "structure_after_r2SCAN": {"cell_angstrom": [10.5, 10.5, 30.0], "elements": "O O Si O Si O O O O O Si Si O O O O O O O Si O O Si O O O O O Si O O O O Si O Si O Si O O Si O O O Si O O O Si O Si Si Si Si Si O O O O O O O O O Si Si Si Si O Si O Si Hf O O O Hf Hf O O O O O O Hf Hf O O O O O O O O O O O O O O O Hf Hf O O Hf Hf O O Hf Hf O O O Hf O O Hf Hf Hf O Hf O O O O O Hf O O Hf Hf O Hf O O O O Hf Hf O O Hf Hf Ta O Nb O Ta O O O O Ta O Ta Ta O O Nb O O O O O O O O O Ta O O", "tags": "0001001101111000001110110011010100000101011001001011111111001111100000001122122121212221211112212222221121111222212211221121211222112111121211121111111111111111111111111111", "positions_angstrom": [[3.497, 2.172, 6.391], [4.709, 10.22, 8.718], [0.591, 2.062, 8.753], [7.444, 2.568, 9.428], [2.102, 1.363, 6.401], [1.678, 7.81, 5.294], [0.786, 2.417, 10.357], [10.366, 0.306, 15.737], [9.574, 1.588, 8.41], [8.535, 0.514, 10.669], [6.075, 3.378, 9.278], [0.474, 6.293, 11.782], [5.568, 3.761, 10.735], [1.025, 2.388, 5.736], [9.637, 4.157, 6.484], [4.038, 8.484, 5.946], [7.383, 0.137, 8.36], [5.687, 0.768, 6.551], [0.077, 6.117, 10.214], [4.262, 4.431, 11.388], [9.545, 6.529, 12.537], [10.448, 8.305, 9.026], [4.409, 9.921, 10.352], [9.577, 2.719, 14.958], [1.365, 6.654, 7.674], [8.922, 6.267, 8.105], [8.27, 7.356, 10.302], [2.364, 7.709, 9.885], [2.509, 8.99, 6.052], [8.445, 8.865, 12.327], [2.26, 10.498, 5.526], [2.872, 9.933, 11.015], [4.19, 7.248, 8.322], [8.236, 1.189, 9.228], [9.948, 6.637, 5.759], [6.011, 10.142, 7.693], [7.526, 5.428, 6.064], [3.916, 7.217, 9.889], [5.747, 3.474, 6.466], [4.077, 0.643, 13.558], [4.978, 2.168, 7.006], [9.819, 5.305, 15.831], [3.06, 3.367, 11.264], [4.911, 2.234, 8.649], [9.001, 5.64, 6.613], [6.859, 6.538, 12.337], [5.216, 6.1, 6.426], [1.629, 1.094, 7.95], [1.477, 3.276, 11.596], [0.963, 3.523, 8.113], [2.914, 10.451, 14.418], [9.521, 7.009, 9.37], [5.536, 0.6, 12.879], [1.633, 9.246, 11.885], [8.209, 7.286, 11.924], [3.952, 5.78, 10.553], [4.613, 4.824, 12.907], [1.688, 10.04, 13.359], [6.573, 4.87, 8.519], [2.074, 9.091, 7.604], [6.287, 9.828, 13.509], [5.324, 0.41, 11.263], [0.242, 9.777, 11.263], [4.822, 8.351, 10.601], [9.266, 10.16, 11.82], [6.244, 4.941, 6.912], [4.938, 7.596, 6.954], [1.471, 7.997, 8.599], [6.199, 8.6, 7.226], [1.042, 6.544, 6.075], [1.518, 5.007, 5.791], [0.704, 3.779, 6.511], [0.537, 8.448, 18.839], [4.798, 10.991, 20.784], [6.536, 7.094, 22.601], [10.036, 4.571, 22.411], [2.883, 3.763, 20.394], [8.286, 5.978, 22.893], [8.281, 9.857, 24.347], [9.42, 1.993, 17.788], [6.536, 4.569, 22.409], [7.198, 10.478, 18.179], [3.035, 7.093, 22.603], [9.976, 10.192, 18.774], [4.785, 5.979, 22.893], [1.284, 0.731, 22.879], [8.289, 7.418, 24.413], [9.739, 4.656, 18.345], [10.035, 1.85, 22.593], [0.792, 3.194, 20.149], [8.084, 5.495, 20.784], [8.305, 0.593, 20.776], [4.877, 3.442, 20.765], [4.783, 9.858, 24.351], [4.785, 7.418, 24.416], [1.55, 5.658, 20.639], [6.532, 9.822, 22.398], [4.784, 4.604, 24.362], [10.036, 7.096, 22.591], [4.783, 2.163, 24.408], [10.036, 9.824, 22.396], [6.536, 8.568, 23.984], [6.209, 1.61, 17.374], [4.657, 6.192, 20.8], [3.035, 9.819, 22.397], [3.739, 8.87, 17.301], [9.941, 1.499, 19.949], [2.146, 7.632, 17.887], [2.293, 10.301, 18.098], [1.284, 5.979, 22.892], [10.036, 8.566, 23.978], [1.286, 4.605, 24.364], [1.285, 2.162, 24.41], [1.136, 0.658, 20.762], [3.035, 8.568, 23.984], [3.034, 1.845, 22.592], [5.123, 7.404, 14.193], [6.598, 10.282, 20.17], [10.035, 3.312, 23.991], [6.535, 3.311, 23.989], [7.464, 0.915, 15.791], [8.904, 10.262, 16.999], [8.284, 4.604, 24.366], [2.991, 1.968, 19.35], [3.033, 4.569, 22.408], [4.544, 6.82, 17.836], [3.326, 4.88, 18.771], [4.783, 0.729, 22.877], [1.28, 7.417, 24.413], [6.535, 1.846, 22.595], [10.134, 4.844, 20.304], [2.876, 1.71, 17.402], [8.285, 2.162, 24.412], [2.942, 10.348, 20.182], [4.53, 0.543, 17.11], [6.514, 2.18, 19.282], [1.88, 8.48, 20.32], [1.284, 9.857, 24.35], [3.268, 6.974, 19.704], [8.285, 0.732, 22.878], [8.649, 3.151, 20.425], [7.328, 4.285, 13.942], [7.732, 6.791, 19.33], [3.035, 3.311, 23.987], [10.086, 3.579, 16.908], [9.505, 0.625, 13.123], [0.337, 1.315, 14.292], [1.154, 2.43, 12.932], [8.949, 6.967, 16.049], [4.205, 8.894, 19.324], [7.744, 6.642, 17.351], [1.416, 7.619, 12.186], [10.005, 8.259, 17.006], [6.691, 3.732, 20.426], [7.492, 6.817, 14.764], [5.956, 5.691, 13.922], [7.606, 2.595, 14.708], [5.289, 5.224, 15.718], [3.231, 9.222, 15.348], [6.43, 8.583, 14.909], [2.194, 1.185, 15.217], [8.288, 8.894, 15.512], [6.422, 4.912, 18.858], [1.352, 3.138, 16.919], [9.73, 7.044, 19.517], [4.487, 3.08, 17.27], [7.029, 8.396, 19.976], [5.692, 8.823, 16.508], [6.416, 1.883, 13.33], [4.941, 4.996, 17.567], [7.028, 3.269, 16.34], [1.096, 4.82, 12.046]]}, "run_times": ["melt and quench of 2 cells with the learned potential PET-MAD, 64 runs (172 atoms): 3,466 to 6,627 s each on 4 vCPUs (AMD EPYC, Intel Xeon).", "r²SCAN relaxation, 128 runs (172 atoms): 137 to 808 s each on 16 vCPUs (AMD EPYC, Intel Xeon).", "HSE06 single point, 4 runs (172 atoms): 474 to 618 s each on 16 vCPUs (AMD EPYC)."]}